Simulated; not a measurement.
{"formula": "Rh2CuSn", "space_group": "Fm-3m", "property": "relaxed structure and ground state", "method": {"name": "vdW-DF-cx", "program": "VASP 6.6.1", "in_general": "The crystal is relaxed with density functional theory in VASP, a plane-wave PAW code, using vdW-DF-cx, a nonlocal van der Waals functional, with spin. DFT starts from a learned potential's guess (PET-MAD or PET-OMat) where that lies near the starting structure, and from the starting structure too where the guess goes far. A few collinear magnetic orders are tried wherever a moment survives, and the relaxation keeps the starting symmetry unless such an order lowers it. All this is at 0 K, for perfectly ordered crystals, without zero-point energy, spin–orbit coupling or a Hubbard U. VASP gives the energies, forces and stresses, and our own optimiser moves the atoms and the cell, with the stress corrected for the finite cutoff."}, "structure": {"cell": {"a": 6.141}, "sites": [["Rh", "8c", 0.25, 0.25, 0.25], ["Cu", "4a", 0, 0, 0], ["Sn", "4b", 0.5, 0.5, 0.5]], "relaxed_in": "vdW-DF-cx", "starting_structure": "a measured one from the Crystallography Open Database", "before_relaxation": {"space_group": "Fm-3m", "cell": {"a": 6.146}, "sites": [["Rh", "8c", 0.25, 0.25, 0.25], ["Cu", "4a", 0, 0, 0], ["Sn", "4b", 0.5, 0.5, 0.5]]}}, "values": {"volume_Å3_per_atom": 14.47, "density_g_per_cm3": 11.13, "formation_energy_eV_per_atom": -0.346, "band_gap_eV": 0.0, "magnetic_order": "none"}, "measured": ["Measured at an unlisted temperature: a = 6.146 Å (Suits, Solid State Communications 18, 423, 1976; COD 1525353). The relaxed volume is 0.2% smaller."], "notes_on_the_results": {"notes": ["Relaxed Rh₂CuSn: space group Fm-3m, 4 atoms in the primitive cell, 14.47 Å³ per atom, 11.13 g/cm³", "Neighbours: Rh has 4 Cu at 2.66 Å, 4 Sn at 2.66 Å and 6 Rh at 3.07 Å. Cu has 8 Rh at 2.66 Å and 6 Sn at 3.07 Å. Sn has 8 Rh at 2.66 Å and 6 Cu at 3.07 Å.", "Formation energy: −0.346 eV per atom, from fcc Rh (space group Fm-3m), fcc Cu (space group Fm-3m) and white Sn (space group I4_1/amd; vdW-DF-cx puts this form 56 meV per atom lower than grey Sn).", "Magnetism: no moments. No lower state came from starting with parallel spins.", "Band gap (vdW-DF-cx): none, so it is a metal. The density of states at the Fermi level, averaged over about 0.1 eV, is 0.41 per eV per atom."]}, "run_times": {"this_calculation": ["VASP, vdW-DF-cx single point, 3 runs (4 atoms, light settings): from 18 s (432 k-points) to 26 s (432 k-points, spin-polarised) on 16 vCPUs (AMD EPYC), summing to 66 s.", "The learned potential PET-OMat, finite-difference Hessian to precondition DFT's relaxation, 2 runs (4 atoms): 7 to 8 s each on 4 vCPUs (Intel Xeon).", "VASP, vdW-DF-cx relaxation, 2 runs (4 atoms): 71 s (7×7×7 k-mesh, 5 steps) and 1.8 min (12×12×12 k-mesh, 3 steps) on 16 vCPUs.", "VASP, vdW-DF-cx single point with band energies (4 atoms, 9×9×9 k-mesh, bands at 72 k-points): 65 s on 16 vCPUs (Intel Xeon).", "Together these used 84 vCPU-minutes."]}}